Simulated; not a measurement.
{"formula": "Rb2CuTe2", "space_group": "C2/m", "property": "relaxed structure and formation energy", "method": {"name": "r²SCAN+rVV10", "program": "dft"}, "notes": ["The values with spin–orbit coupling rest on a further run, with no atom moved. All the others leave it out.", "The hull is built from a list of measured and predicted phases of these elements, in the same method. Most of those were relaxed by a learned potential and then loosely by DFT, which in a few left the potential's cell as it was.", "In our tests the cohesive energies of 22 transition metals missed by 0.4 eV per atom on average, and a compound carries its elements' errors in proportion.", "The states at the Fermi level are averaged over about 0.1 eV.", "A label such as Rb1 counts that element's sites, in the structure's order.", "The formation energy is relative to bcc Rb, fcc Cu and trigonal Te.", "Our list of phases has no other structure of this formula, so none was compared."], "structure": {"cell": {"a": 13.433, "b": 4.274, "c": 13.16, "beta": 108.47}, "sites": [["Rb", "4i", 0.0826, 0, 0.4051], ["Rb", "4i", 0.331, 0, 0.874], ["Cu", "4i", 0.4042, 0, 0.1967], ["Te", "4i", 0.0597, 0, 0.884], ["Te", "4i", 0.3361, 0, 0.3493]], "relaxed_in": "r²SCAN+rVV10", "before_relaxation": {"source": "a calculated one from the Alexandria database", "space_group": "C2/m", "cell": {"a": 13.678, "b": 4.389, "c": 13.234, "beta": 107.59}, "sites": [["Rb", "4i", 0.0852, 0, 0.4051], ["Rb", "4i", 0.3243, 0, 0.872], ["Cu", "4i", 0.4106, 0, 0.1943], ["Te", "4i", 0.0539, 0, 0.8859], ["Te", "4i", 0.3416, 0, 0.3481]]}}, "values": {"formation_energy_eV_per_atom": -0.784, "energy_above_hull_meV_per_atom": 42, "cohesive_energy_eV_per_atom": 2.94, "band_gap_eV": 0.0, "states_at_fermi_level_per_eV_per_atom": 0.3, "unenhanced_sommerfeld_coefficient_mJ_per_K2_per_mol_of_atoms": 0.7, "density_g_per_cm3": 4.54, "volume_Å3_per_atom": 35.83, "magnetic_order": "none", "formation_energy_with_spin_orbit_eV_per_atom": -0.782, "band_gap_with_spin_orbit_eV": 0.0, "states_at_fermi_level_with_spin_orbit_per_eV_per_atom": 0.33, "dimensions_of_bonding": 3, "is_polar": false, "nearest_neighbours_Å": {"Cu–Te": 2.46, "Rb–Cu": 3.68, "Rb–Te": 3.68}, "neighbours": {"Rb1": "6 Te at 3.68 to 3.81 Å, 2 Cu at 3.70 Å and 1 Rb at 3.83 Å [distorted RbTe₆ trigonal prism]", "Rb2": "4 Cu (2 at 3.68, 1 at 3.95 and 1 at 4.04 Å), 7 Te at 3.69 to 3.75 Å and 2 Rb at 4.27 Å", "Cu": "3 Te (1 at 2.46 and 2 at 2.50 Å) and 6 Rb at 3.68 to 4.04 Å [CuTe₃ trigonal plane]", "Te1": "2 Cu at 2.50 Å (117° apart) and 6 Rb at 3.68 to 3.73 Å", "Te2": "1 Cu at 2.46 Å and 7 Rb at 3.70 to 3.81 Å"}, "lowest_mixture_of_other_formulas": [{"formula": "Rb2Te2", "space_group": "Pbam", "share_of_atoms": 0.8, "formation_energy_eV_per_atom": -1.033, "structure_is_from": "the Materials Project"}, {"formula": "Cu", "share_of_atoms": 0.2}], "energy_above_that_mixture_meV_per_atom": 42}, "notes_on_the_results": {"notes": ["DFT reaches this structure both by itself and after a learned potential has taken the relaxation's first steps. No distortion of lower symmetry was looked for, except any that an order of spins or orbitals brings, so the crystal may be unstable against one.", "Through its 3 Te, Cu shares corners with 2 Cu (Cu–Te–Cu 117°). That count leaves out Rb.", "The relaxed crystal is itself among the listed phases, one from Alexandria.", "No lower state came from starting with parallel or opposed spins.", "Its electrons could fill whole bands, but these overlap the next by at least 1.24 eV."], "on_the_method": {"known_error": "On compounds with a large volume per atom in our tests, it missed measured formation enthalpies by 0.06 eV per atom and volumes by 1.7% on average. Its competing phases and elements may have used any of our builds. Put on one zero, their energies agreed within 0.13 meV per atom in nine of ten, but about one magnetic run in fifty ended in another state."}}, "run_times": {"relaxation_and_ground_state": ["The learned potential PET-MAD, first guess at the structure, which DFT may not use (10 atoms): 11 s on 4 vCPUs (Intel Xeon).", "r²SCAN+rVV10 single point, 2 runs (10 atoms, spin-polarised): 36 s (30 k-points) and 38 s (36 k-points) on 4 vCPUs (Intel Xeon).", "r²SCAN+rVV10 single point, 11 runs (light settings): from 9 s (10 atoms, 144 k-points) to 42 s (20 atoms, 72 k-points, spin-polarised) on 16 vCPUs (Intel Xeon), summing to 3.7 min.", "r²SCAN+rVV10 relaxation, 6 runs (10 atoms): from 13 s (48 k-points, spin-polarised, 5 steps) to 1.8 min (120 k-points, spin-polarised, 11 steps) on 16 vCPUs (Intel Xeon), summing to 4.8 min.", "r²SCAN+rVV10 single point with band energies (10 atoms, 144 k-points, bands at 218 k-points): 30 s on 16 vCPUs (Intel Xeon).", "r²SCAN+rVV10 single point with density of states (10 atoms, 100 k-points, 800-point k-mesh for the density of states): 21 s on 16 vCPUs (Intel Xeon).", "r²SCAN+rVV10+SOC single point with density of states (10 atoms, 100 k-points, 800-point k-mesh for the density of states): 66 s on 16 vCPUs (Intel Xeon).", "Together these used 2.9 vCPU-hours."]}}